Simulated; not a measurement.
{"formula": "ScCu", "space_group": "Pm-3m", "property": "Bader charges", "method": {"name": "r²SCAN, with Bader's analysis of the density", "program": "our DFT code", "known_error": "In our tests on over 100 crystals, our DFT code's and VASP's mean charges of an element differed by 0.01 e in the median, and by about 0.3 e at most, in perchlorates, where our DFT code's match a calculation with all the electrons."}, "notes": ["A Bader charge is not an oxidation state: in a salt it's usually smaller, and in an alloy it also counts how the atoms share the space.", "Our own script averages the atoms' charges, and gives any maximum of the density on a bond between two like atoms of a non-metal or metalloid to those atoms.", "Electrons between the atoms, as in an electride, count as an atom's unless the density has a maximum there."], "caution": "The crystal's structure or ground state is in some doubt; see the notes after the results.", "structure": {"cell": {"a": 3.236}, "sites": [["Sc", "1a", 0, 0, 0], ["Cu", "1b", 0.5, 0.5, 0.5]], "relaxed_in": "r²SCAN", "starting_structure": "a measured one from the Crystallography Open Database"}, "values": {"mean_charges_e": {"Sc": 1.49, "Cu": -1.49}, "mean_basin_volumes_Å3": {"Sc": 11.6, "Cu": 22.3}}, "ground_state": {"method": "r²SCAN", "program": "our DFT code", "energy_above_hull_meV_per_atom": 0, "magnetic_order": "none"}, "notes_on_the_results": {"notes": ["The remaining notes are on the crystal's structure and ground state.", "Learned potentials relaxed some other structures of this formula and put them higher, and DFT didn't calculate them, so one may still be lower."]}, "run_times": {"this_property": ["Our DFT code, r²SCAN single point with Bader charges (2 atoms, 6,912 k-points): 3 s on 4 vCPUs (AMD EPYC)."]}}